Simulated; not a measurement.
{"formula": "CaAg4Al6", "space_group": "P-6m2", "property": "electric field gradients and quadrupole couplings", "method": {"name": "r²SCAN", "program": "dft", "known_error": "In our tests on 74 crystals, 83 quadrupole couplings of various elements lay typically 10% from the measured ones, and within 25% four times in five, though small ones can be far off."}, "notes": ["The gradients are for atoms at rest. Vzz is the tensor's principal value of largest size. A coupling is the size of eQVzz/h, for the isotope's tabulated quadrupole moment Q (Stone, IAEA, INDC(NDS)-0833, 2021). A site's number counts its element's sites in the structure's order."], "caution": "Some of these results are doubtful; see the notes after them.", "structure": {"cell": {"a": 7.438, "c": 4.21}, "sites": [["Ca", "1a", 0, 0, 0], ["Ag", "1c", "1/3", "2/3", 0], ["Ag", "3k", 0.7991, 0.2009, 0.5], ["Al", "3j", 0.536, 0.464, 0], ["Al", "3k", 0.2037, 0.7963, 0.5]], "relaxed_in": "r²SCAN", "starting_structure": "a calculated one from the Alexandria database"}, "values": {"sites": {"Ca": {"Vzz_1e21_V_per_m2": -1.22, "asymmetry": 0.0, "isotope": "43Ca", "quadrupole_coupling_size_MHz": 1.21, "highest_NQR_line_MHz": 0.258}, "Ag1": {"Vzz_1e21_V_per_m2": -1.71, "asymmetry": 0.0}, "Ag2": {"Vzz_1e21_V_per_m2": null}, "Al1": {"Vzz_1e21_V_per_m2": 0.71, "asymmetry": 0.65, "Vzz_axis": "at right angles to c", "isotope": "27Al", "quadrupole_coupling_size_MHz": 2.53, "highest_NQR_line_MHz": 0.71}, "Al2": {"Vzz_1e21_V_per_m2": -0.74, "asymmetry": 0.72, "Vzz_axis": "at right angles to c", "isotope": "27Al", "quadrupole_coupling_size_MHz": 2.62, "highest_NQR_line_MHz": 0.726}}}, "ground_state": {"method": "r²SCAN", "program": "dft", "energy_above_hull_meV_per_atom": 38, "magnetic_order": "none"}, "notes_on_the_results": {"notes": ["In 10²¹ V/m², Vzz comes out as +1.21 (asymmetry 0.37) at Ag2. That isn't given as a value, since it changes much with the k-points.", "At Al1, a coarser mesh of k-points changes the gradient by 8%.", "By Löwdin's projections, Al1's p orbital along the axis of Vzz holds 0.80 electrons, and the two across it 0.82 each on average; Al2's p orbital along the axis of Vzz holds 0.83 electrons, and the two across it 0.75 each on average. These counts move charge from anions to cations, so they compare only between sites with like neighbours, and to about 0.03 electron. In our tests an imbalance of under 0.2 electron followed the gradient poorly.", "At Ca and Ag1, a coarser mesh of k-points may change the gradient by up to a quarter, or by 0.04 × 10²¹ V/m² where it is small."]}, "run_times": {"this_property": ["r²SCAN single point with electric field gradients (11 atoms, 1,215 k-points): 20 s on 16 vCPUs (AMD EPYC).", "r²SCAN single point with electric field gradients (11 atoms, 588 k-points): 24 s on 4 vCPUs (AMD EPYC).", "r²SCAN single point (11 atoms, 588 k-points): 27 s on 4 vCPUs (AMD EPYC).", "Together these used 8.7 vCPU-minutes."]}}